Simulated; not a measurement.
{"formula": "HoIr3B2", "space_group": "P6/mmm", "property": "orbital make-up of the electronic states", "method": {"name": "r²SCAN, with Löwdin's projections of the states", "program": "our DFT code", "known_error": "In our tests on 61 crystals, our DFT code and VASP agreed within 0.05 eV on a centre and 1 point on a share nine times in ten, but another choice of orbitals often changes a share by 10 to 60% of itself, and typically moves a centre by 0.1 eV, or by 0.3 for an early metal's d and 0.7 for a metal's p."}, "notes": ["Our DFT code projects the states on free atoms' orbitals, made orthogonal by Löwdin's method, and our own script averages over energy, so counts and shares are approximate.", "A shell's centre is the mean energy of the middle 80% of its filled states, over all its element's atoms, and its marks are the means around their 10% and 90% points. Its count includes its share of the bonds, so a formally empty shell has one too.", "Energies are from the Fermi level, and states are counted down to −12 eV, or −17 for Ho 5d and B 2p. A shell may have gaps between its marks, so its centre is a mean and needn't be a level. Weight in a distant band can pull a mark far out, and the centre too.", "Densities of states are of both spins, and are converged to about 5%, except beside narrow peaks and in dips. Those at the Fermi level are averaged over about 0.1 eV, so beside a steep edge they take in its tail.", "The rest of the states lies in shells that aren't named, such as most elements' outer s, or in no orbital, as between the atoms. Most metals' empty p shells aren't projected on, so their neighbours' counts and shares take in part of that weight.", "The d shell of Ho is wide enough to take in part of the neighbours' states, so its weight in the filled states and at the Fermi level can be too high.", "These states are calculated without spin–orbit coupling, which would split Ir 5d.", "The remaining notes are on the crystal's structure and ground state.", "Ho is calculated as trivalent, with its 4f electrons held in the core, so their moment and levels are left out. Its PAW file is pslibrary's, regenerated with an added f projector that was set by agreement with VASP.", "The ground state's values with spin–orbit coupling are our DFT code's without it, plus the changes that VASP finds in r²SCAN, since our DFT code can't add it with our PAW files that hold 4f electrons in the core."], "structure": {"cell": {"a": 5.433, "c": 3.117}, "sites": [["Ho", "1a", 0, 0, 0], ["Ir", "3g", 0.5, 0, 0.5], ["B", "2c", "1/3", "2/3", 0]], "relaxed_in": "r²SCAN", "starting_structure": "a calculated one from the Materials Project"}, "values": {"filled_shells": {"Ho 5d": {"electrons_per_atom": 2.1, "centre_eV": -3.35, "lower_mark_eV": -7.6, "upper_mark_eV": -0.8}, "Ir 5d": {"electrons_per_atom": 7.8, "centre_eV": -3.77, "lower_mark_eV": -7.1, "upper_mark_eV": -1.3}, "B 2p": {"electrons_per_atom": 2.5, "centre_eV": -5.14, "lower_mark_eV": -8.0, "upper_mark_eV": -1.6}}, "states_at_the_fermi_level_per_eV_per_atom": 0.28, "mean_states_per_eV_per_atom_in_ranges_from_the_fermi_level": {"−1.5 to 0 eV": 0.45, "−0.3 to 0 eV": 0.27, "0 to 0.3 eV": 0.28, "0 to 1.5 eV": 0.3}, "shares_at_the_fermi_level_percent": {"Ir 5d": 61, "B 2p": 15, "Ho 5d": 11, "the rest": 14}, "states_at_the_fermi_level_per_eV_per_atom_of_its_element": {"Ho 5d": 0.18, "Ir 5d": 0.34, "B 2p": 0.13}}, "ground_state": {"method": "r²SCAN", "program": "our DFT code", "energy_above_hull_meV_per_atom": 3, "magnetic_order_without_4f_moments": "none"}, "notes_on_the_results": {"notes": ["Within 1.5 eV of the Fermi level the density of states, per eV and atom and averaged over about 0.1 eV, is highest (0.80) at the lower end of that range. Within 1.5 eV of the Fermi level it is lowest (0.26) at −0.25 eV."]}, "run_times": {"this_property": ["Our DFT code, r²SCAN single point with density of states (6 atoms, 704 k-points, 4,116-point k-mesh for the density of states): 22 s on 4 vCPUs (AMD EPYC)."]}}